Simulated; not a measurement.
{"formula": "Ti3Mn2Ga6", "space_group": "Pmmn", "property": "relaxed structure and formation energy", "method": {"name": "r²SCAN", "program": "dft", "known_error": "On magnetic metals in our tests, it missed measured formation enthalpies by 0.08 eV per atom and volumes by 2% on average. Its competing phases and elements may have used any of our builds. Put on one zero, their energies agreed within 0.13 meV per atom in nine of ten, but about one magnetic run in fifty ended in another state."}, "notes": ["A learned potential took the relaxation's first steps, and DFT finished it. No distortion of lower symmetry was looked for, except any that an order of spins or orbitals brings, so the crystal may be unstable against one.", "The hull is built from a list of measured and predicted phases of these elements, in the same method. Most of those were relaxed by a learned potential and then loosely by DFT, which in a few left the potential's cell as it was.", "In our tests the cohesive energies of 22 transition metals missed by 0.4 eV per atom on average, and a compound carries its elements' errors in proportion.", "The states at the Fermi level are averaged over about 0.1 eV.", "A label such as Ti1 counts that element's sites, in the structure's order.", "The formation energy is relative to ω-Ti (lower in r²SCAN than its usual form), antiferromagnetic δ-Mn (lower in r²SCAN than its usual form) and α-Ga.", "Our list of phases has no other structure of this formula, so none was compared.", "A non-collinear magnetic order, of which none was calculated, may be lower.", "r²SCAN can give a metal moments that are too large, or that the real one lacks, and can choose the wrong order."], "caution": "Some of these results are doubtful; see the notes after them.", "values": {"formation_energy_eV_per_atom": -0.419, "energy_above_hull_meV_per_atom": 7, "cohesive_energy_eV_per_atom": 3.83, "band_gap_eV": 0.0, "states_at_fermi_level_per_eV_per_atom": 0.5, "unenhanced_sommerfeld_coefficient_mJ_per_K2_per_mol_of_atoms": 1.18, "density_g_per_cm3": 6.63, "volume_Å3_per_atom": 15.29, "magnetic_order": "antiferromagnetic", "kind_of_order_is_decided_in_this_method": true, "net_moment_μB_per_formula_unit": 0.0, "dimensions_of_bonding": 3, "is_polar": false, "nearest_neighbours_Å": {"Mn–Ga": 2.53, "Ga–Ga": 2.55, "Ti–Ga": 2.6}, "neighbours": {"Ti1": "7 Ga at 2.60 to 2.81 Å, 4 Mn at 2.98 Å and 4 Ti at 3.41 Å", "Ti2": "9 Ga at 2.70 to 2.84 Å, 2 Mn at 2.96 Å and 4 Ti (2 at 3.41 and 2 at 3.48 Å)", "Mn": "6 Ga (2 at 2.53, 2 at 2.59 and 2 at 2.70 Å), 2 Mn at 2.64 Å and 4 Ti (2 at 2.96 and 2 at 2.98 Å) [distorted icosahedron]", "Ga1": "3 Ti (1 at 2.66 and 2 at 2.84 Å), 4 Mn at 2.70 Å and 8 Ga (2 at 2.81, 2 at 3.14 and 4 at 3.31 Å)", "Ga2": "4 Mn at 2.59 Å, 4 Ti (2 at 2.74 and 2 at 2.81 Å) and 4 Ga (2 at 3.14 and 2 at 3.25 Å)", "Ga3": "2 Mn at 2.53 Å, 8 Ga (2 at 2.59 and 6 at 3.25 to 3.42 Å) and 4 Ti (1 at 2.60, 1 at 2.76 and 2 at 2.77 Å)", "Ga4": "5 Ga at 2.55 to 2.81 Å and 5 Ti (1 at 2.68, 2 at 2.70 and 2 at 2.80 Å)"}, "lowest_mixture_of_other_formulas": [{"formula": "TiMnGa2", "space_group": "P4/mmm", "share_of_atoms": 0.727, "formation_energy_eV_per_atom": -0.404, "structure_is_from": "Alexandria"}, {"formula": "TiGa2", "space_group": "I4_1/amd", "share_of_atoms": 0.273, "formation_energy_eV_per_atom": -0.483, "structure_is_from": "the Materials Project"}], "energy_above_that_mixture_meV_per_atom": 7}, "structure": {"origin_choice": 2, "cell": {"a": 5.28, "b": 8.479, "c": 7.513}, "sites": [["Ti", "2a", 0.25, 0.25, 0.2167], ["Ti", "4e", 0.25, 0.5254, 0.6479], ["Mn", "4c", 0, 0, 0], ["Ga", "2a", 0.25, 0.25, 0.8626], ["Ga", "2b", 0.25, 0.75, 0.9106], ["Ga", "4e", 0.25, 0.5517, 0.2813], ["Ga", "4f", 0.0082, 0.25, 0.5301]], "relaxed_in": "r²SCAN", "before_relaxation": {"source": "a guess, made by putting other elements into another crystal's structure, and relaxing or resizing it with learned potentials", "space_group": "Pmmn", "origin_choice": 2, "cell": {"a": 5.237, "b": 8.501, "c": 7.468}, "sites": [["Ti", "2a", 0.25, 0.25, 0.2171], ["Ti", "4e", 0.25, 0.529, 0.65], ["Mn", "4c", 0, 0, 0], ["Ga", "2a", 0.25, 0.25, 0.8635], ["Ga", "2b", 0.25, 0.75, 0.9214], ["Ga", "4e", 0.25, 0.5535, 0.278], ["Ga", "4f", 0.0095, 0.25, 0.5324]]}}, "notes_on_the_results": {"notes": ["The relaxed crystal is itself among the listed phases, one built by analogy with a form of Hf₃Mn₂Ga₆.", "In its magnetic order, a distortion shifts atoms by up to 0.06 Å, which is averaged out in the structure that is given."]}, "run_times": {"relaxation_and_ground_state": ["The learned potential PET-OMat, first guess at the structure, which DFT may not use (22 atoms): 15 s on 4 vCPUs (AMD EPYC).", "r²SCAN single point (22 atoms, 45 k-points, spin-polarised): 99 s on 4 vCPUs (Intel Xeon).", "r²SCAN single point (22 atoms, 120 k-points, spin-polarised, light settings): 62 s on 16 vCPUs (Intel Xeon).", "r²SCAN relaxation, 4 runs (spin-polarised): from 36 s (22 atoms, 120 k-points, 6 steps) to 2.5 min (44 atoms, 60 k-points, 6 steps) on 16 vCPUs, summing to 6.2 min.", "r²SCAN single point (22 atoms, 120 k-points, light settings): 19 s on 4 vCPUs (Intel Xeon).", "r²SCAN single point, 27 runs (spin-polarised): from 10 s (22 atoms, 120 k-points, light settings) to 2.6 min (44 atoms, 64 k-points, light settings) on 16 vCPUs, summing to 21 min.", "r²SCAN single point with band energies (44 atoms, 144 k-points, bands at 90 k-points, spin-polarised): 8.7 min on 16 vCPUs (Intel Xeon).", "Together these used 10 vCPU-hours."]}}